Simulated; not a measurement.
{"formula": "Ni2Pt", "space_group": "Pnma", "property": "Bader charges", "method": {"name": "r²SCAN, with Bader's analysis of the density", "program": "our DFT code", "known_error": "In our tests on over 100 crystals, our DFT code's and VASP's mean charges of an element differed by 0.01 e in the median, and by about 0.3 e at most, in perchlorates, where our DFT code's match a calculation with all the electrons."}, "notes": ["A Bader charge is not an oxidation state: in a salt it's usually smaller, and in an alloy it also counts how the atoms share the space.", "Our own script averages the atoms' charges, and gives any maximum of the density on a bond between two like atoms of a non-metal or metalloid to those atoms.", "Electrons between the atoms, as in an electride, count as an atom's unless the density has a maximum there.", "The values leave out spin–orbit coupling.", "The remaining notes are on the crystal's structure and ground state.", "r²SCAN can give a metal moments that are too large, or that the real one lacks, and can choose the wrong order."], "structure": {"cell": {"a": 5.182, "b": 2.656, "c": 10.896}, "sites": [["Ni", "4c", 0.1163, 0.25, 0.2506], ["Ni", "4c", 0.1318, 0.25, 0.5881], ["Pt", "4c", 0.1395, 0.25, 0.9114]], "relaxed_in": "r²SCAN", "starting_structure": "a calculated one from the Alexandria database"}, "values": {"mean_charges_e": {"Ni": 0.25, "Pt": -0.5}, "mean_basin_volumes_Å3": {"Ni": 10.6, "Pt": 16.2}}, "ground_state": {"method": "r²SCAN", "program": "our DFT code", "energy_above_hull_meV_per_atom": 23, "magnetic_order": "ferromagnetic"}, "notes_on_the_results": {"notes": ["The remaining notes are on the crystal's structure and ground state.", "Another structure of this formula, one from Alexandria in space group Cmcm, lies 17 meV per atom below the crystal."]}, "run_times": {"this_property": ["Our DFT code, r²SCAN single point with Bader charges (12 atoms, 588 k-points, spin-polarised): 93 s on 16 vCPUs (Intel Xeon)."]}}